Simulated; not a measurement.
{"formula": "Rb2OsBr4Cl2", "space_group": "C2/m", "property": "band gap", "method": {"name": "HSE06, without phonons or spin–orbit coupling", "program": "dft", "known_error": "In our one test on a magnet of a 4d or 5d metal HSE06's gap was about 2 eV wider than the measured one, and in 44 magnetic insulators of 3d metals it missed by 0.7 eV on average."}, "notes": ["Whether the gap is direct is judged in the zone of the magnetic cell, which is twice as large as the crystal's primitive cell and folds its bands.", "Spin–orbit coupling, which is left out, may change this gap.", "The remaining notes are on the crystal's structure and ground state.", "The magnetic orders were compared without spin–orbit coupling, which is strong on Os, and can change which is lowest.", "r²SCAN+rVV10 can choose the wrong magnetic order, or give one to a crystal that really has none."], "caution": "The crystal's structure or ground state is in some doubt; see the notes after the results.", "structure": {"cell": {"a": 12.26, "b": 7.265, "c": 6.121, "beta": 101.01}, "sites": [["Rb", "4i", 0.3522, 0, 0.2248], ["Os", "2a", 0, 0, 0], ["Br", "8j", 0.1049, 0.245, 0.2455], ["Cl", "4i", 0.1356, 0, 0.7874]], "relaxed_in": "r²SCAN+rVV10", "starting_structure": "a calculated one from the Alexandria database"}, "values": {"band_gap_eV": 1.55, "gap_type": "indirect, but nearly direct", "least_direct_gap_eV": 1.58, "band_gap_with_spin_orbit_eV": null}, "ground_state": {"method": "r²SCAN+rVV10", "program": "dft", "energy_above_hull_meV_per_atom": 31, "band_gap_eV": 0.46, "band_gap_with_spin_orbit_eV": 0.44, "magnetic_order": "antiferromagnetic"}, "notes_on_the_results": {"notes": ["HSE06 with spin–orbit coupling isn't set up here for magnets. The change that the coupling makes in r²SCAN+rVV10 would leave a gap of 1.54 eV, but what it does to this partly filled shell there needn't hold in HSE06.", "The remaining notes are on the crystal's structure and ground state.", "By the formula's charges, its Os has four 5d electrons, and in an octahedron spin–orbit coupling usually leaves such an ion with no moment (J = 0). So the real crystal may well have no moments on Os, and no order of them. In our tests K₂OsBr₆ and Ba₂YIrO₆ kept their moments even with the coupling, though both are really non-magnetic (Warzanowski et al., doi:10.1103/PhysRevB.108.125120, 2023; and Hammerath et al., arXiv:1707.06027, 2017)."]}, "run_times": {"this_property": ["HSE06 single point with band energies (18 atoms, 18 k-points, bands at 7 k-points, spin-polarised): 1.7 min on 16 vCPUs (Intel Xeon)."]}}